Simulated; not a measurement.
{"formula": "Ag4Br2Cl5", "space_group": "P-1", "property": "electric field gradients and quadrupole couplings", "method": {"name": "r²SCAN+rVV10", "program": "dft", "known_error": "In our tests on 74 crystals, 83 quadrupole couplings of various elements lay typically 10% from the measured ones, and within 25% four times in five, though small ones can be far off."}, "notes": ["The gradients are for atoms at rest. Vzz is the tensor's principal value of largest size. A coupling is the size of eQVzz/h, for the isotope's tabulated quadrupole moment Q (Stone, IAEA, INDC(NDS)-0833, 2021). A site's number counts its element's sites in the structure's order."], "caution": "Some of these results are doubtful; see the notes after them.", "structure": {"cell": {"a": 6.512, "b": 6.953, "c": 7.039, "alpha": 77.38, "beta": 70.16, "gamma": 69.54}, "sites": [["Ag", "2i", 0.2467, 0.6035, 0.2616], ["Ag", "2i", 0.3646, 0.0526, 0.7831], ["Br", "2i", 0.247, 0.9087, 0.4394], ["Cl", "1a", 0, 0, 0], ["Cl", "2i", 0.1848, 0.3908, 0.6453], ["Cl", "2i", 0.4367, 0.2784, 0.0697]], "relaxed_in": "r²SCAN+rVV10", "starting_structure": "a calculated one from the Alexandria database"}, "values": {"sites": {"Ag1": {"Vzz_1e21_V_per_m2": 2.59, "asymmetry": 0.43}, "Ag2": {"Vzz_1e21_V_per_m2": 4.7, "asymmetry": 0.19}, "Br": {"Vzz_1e21_V_per_m2": 46.1, "asymmetry": 0.59, "isotope": "79Br", "quadrupole_coupling_size_MHz": 344, "highest_NQR_line_MHz": 182}, "Cl1": {"Vzz_1e21_V_per_m2": 25.4, "asymmetry": 0.13, "Vzz_axis": "towards a neighbouring Ag", "isotope": "35Cl", "quadrupole_coupling_size_MHz": 50.1, "highest_NQR_line_MHz": 25.1}, "Cl2": {"Vzz_1e21_V_per_m2": 17.2, "asymmetry": 0.54, "Vzz_axis": "towards a neighbouring Ag", "isotope": "35Cl", "quadrupole_coupling_size_MHz": 33.9, "highest_NQR_line_MHz": 17.8}, "Cl3": {"Vzz_1e21_V_per_m2": 12.9, "asymmetry": 0.64, "Vzz_axis": "towards a neighbouring Ag", "isotope": "35Cl", "quadrupole_coupling_size_MHz": 25.5, "highest_NQR_line_MHz": 13.6}}}, "ground_state": {"method": "r²SCAN+rVV10", "program": "dft", "energy_above_hull_meV_per_atom": 63, "magnetic_order": "none"}, "notes_on_the_results": {"notes": ["By Löwdin's projections, Cl1's p orbital along the axis of Vzz holds 1.60 electrons, and the two across it 1.97 each on average; Cl2's p orbital along the axis of Vzz holds 1.65 electrons, and the two across it 1.92 each on average; Cl3's p orbital along the axis of Vzz holds 1.70 electrons, and the two across it 1.90 each on average. These counts move charge from anions to cations, so they compare only between sites with like neighbours, and to about 0.03 electron. In our tests such counts followed large changes of a gradient, but not always those of about 10%.", "At Ag1, Ag2 and Br, a coarser mesh of k-points may change the gradient by up to a quarter, or by 0.04 × 10²¹ V/m² where it is small.", "The remaining notes are on the crystal's structure and ground state.", "By the formula's charges, there are holes on its Ag or its anions, which r²SCAN+rVV10 may spread too far. So the real crystal may have moments or a gap, as most other salts with such holes do in our calculations."]}, "run_times": {"this_property": ["r²SCAN+rVV10 single point with electric field gradients, 2 runs (11 atoms): 22 s (378 k-points) and 45 s (768 k-points) on 16 vCPUs (Intel Xeon).", "r²SCAN+rVV10 single point (11 atoms, 378 k-points): 42 s on 16 vCPUs (Intel Xeon).", "Together these used 29 vCPU-minutes."]}}